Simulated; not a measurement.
{"formula": "In3GaO6", "space_group": "Ia-3", "property": "infrared spectrum", "method": {"name": "r²SCAN, from the harmonic vibrations at Γ and the Born charges", "program": "dft", "known_error": "In our tests of r²SCAN on 200 measured infrared and Raman lines of 41 crystals, half of the frequencies were within 1.6% and nine in ten within 7%, soft ones worst, but no intensity was compared with a measurement."}, "notes": ["By symmetry, the optical modes are 4Ag + 4Eg + 14Tg, seen in Raman spectra alone; 16Tu, seen in infrared spectra alone; and 5Au + 5Eu, seen in neither.", "The lines are at their harmonic, transverse frequencies. Stability away from Γ wasn't calculated. Intensities are areas, averaged over directions and for a mole of the formula as it's written. A relative one has the largest as 100, and is null where symmetry forbids the line. Only the main shares of the kinetic energy are given. A line with no motion named may still stretch bonds.", "The remaining notes are on the crystal's structure and ground state.", "The gap of an oxide of Zn, Cd, In or tetravalent Sn in r²SCAN is often half the real one."], "caution": "Some of these results are doubtful; see the notes after them.", "values": {"infrared_active_lines": 16, "strongest_line_cm-1": 389, "its_intensity_km_per_mol": 1362, "total_intensity_km_per_mol": 6517, "highest_polar_longitudinal_frequency_cm-1": 626, "lines": [{"frequency_cm-1": 109, "symmetry": "Tg", "relative_intensity": null, "raman_active": true, "kinetic_energy": "In 94%"}, {"frequency_cm-1": 114, "symmetry": "Tu", "relative_intensity": 0, "raman_active": false, "kinetic_energy": "In 71%, Ga 21%"}, {"frequency_cm-1": 122, "symmetry": "Tg", "relative_intensity": null, "raman_active": true, "kinetic_energy": "In 93%"}, {"frequency_cm-1": 126, "symmetry": "Au", "relative_intensity": null, "raman_active": false, "kinetic_energy": "Ga 50%, In 45%"}, {"frequency_cm-1": 129, "symmetry": "Eu", "relative_intensity": null, "raman_active": false, "kinetic_energy": "In 68%, Ga 25%"}, {"frequency_cm-1": 137, "symmetry": "Tu", "relative_intensity": 0, "raman_active": false, "kinetic_energy": "In 66%, Ga 30%"}, {"frequency_cm-1": 146, "symmetry": "Ag", "relative_intensity": null, "raman_active": true, "kinetic_energy": "In 93%"}, {"frequency_cm-1": 148, "symmetry": "Tg", "relative_intensity": null, "raman_active": true, "kinetic_energy": "In 91%"}, {"frequency_cm-1": 159, "symmetry": "Tu", "relative_intensity": 0, "raman_active": false, "kinetic_energy": "In 87%"}, {"frequency_cm-1": 161, "symmetry": "Eg", "relative_intensity": null, "raman_active": true, "kinetic_energy": "In 84%, O 16%"}, {"frequency_cm-1": 169, "symmetry": "Tu", "relative_intensity": 0, "raman_active": false, "kinetic_energy": "In 49%, Ga 47%"}, {"frequency_cm-1": 198, "symmetry": "Tu", "relative_intensity": 0, "raman_active": false, "kinetic_energy": "Ga 58%, In 35%"}, {"frequency_cm-1": 204, "symmetry": "Tg", "relative_intensity": null, "raman_active": true, "kinetic_energy": "In 87%"}, {"frequency_cm-1": 206, "symmetry": "Au", "relative_intensity": null, "raman_active": false, "kinetic_energy": "Ga 46%, In 43%"}, {"frequency_cm-1": 221, "symmetry": "Tg", "relative_intensity": null, "raman_active": true, "kinetic_energy": "In 92%"}, {"frequency_cm-1": 230, "symmetry": "Eu", "relative_intensity": null, "raman_active": false, "kinetic_energy": "Ga 65%, In 24%"}, {"frequency_cm-1": 241, "symmetry": "Tu", "relative_intensity": 4, "raman_active": false, "kinetic_energy": "Ga 64%, In 29%"}, {"frequency_cm-1": 275, "symmetry": "Eg", "relative_intensity": null, "raman_active": true, "kinetic_energy": "O 91%"}, {"frequency_cm-1": 281, "symmetry": "Tu", "relative_intensity": 2, "raman_active": false, "kinetic_energy": "In 55%, Ga 31%"}, {"frequency_cm-1": 281, "symmetry": "Tg", "relative_intensity": null, "raman_active": true, "kinetic_energy": "O 93%", "motion": "stretches Ga–O and In–O"}, {"frequency_cm-1": 307, "symmetry": "Tu", "relative_intensity": 65, "raman_active": false, "kinetic_energy": "O 76%, Ga 16%", "motion": "stretches Ga–O and In–O"}, {"frequency_cm-1": 315, "symmetry": "Ag", "relative_intensity": null, "raman_active": true, "kinetic_energy": "O 96%", "motion": "stretches In–O"}, {"frequency_cm-1": 330, "symmetry": "Tu", "relative_intensity": 93, "raman_active": false, "kinetic_energy": "O 92%", "motion": "stretches In–O"}, {"frequency_cm-1": 333, "symmetry": "Tg", "relative_intensity": null, "raman_active": true, "kinetic_energy": "O 94%", "motion": "stretches In–O"}, {"frequency_cm-1": 355, "symmetry": "Au", "relative_intensity": null, "raman_active": false, "kinetic_energy": "O 94%", "motion": "stretches Ga–O and In–O"}, {"frequency_cm-1": 372, "symmetry": "Tg", "relative_intensity": null, "raman_active": true, "kinetic_energy": "O 95%", "motion": "stretches In–O"}, {"frequency_cm-1": 377, "symmetry": "Tu", "relative_intensity": 87, "raman_active": false, "kinetic_energy": "O 91%", "motion": "stretches In–O"}, {"frequency_cm-1": 384, "symmetry": "Tu", "relative_intensity": 94, "raman_active": false, "kinetic_energy": "O 95%", "motion": "stretches In–O"}, {"frequency_cm-1": 389, "symmetry": "Tu", "relative_intensity": 100, "raman_active": false, "kinetic_energy": "O 92%", "motion": "stretches In–O"}, {"frequency_cm-1": 392, "symmetry": "Tg", "relative_intensity": null, "raman_active": true, "kinetic_energy": "O 95%", "motion": "stretches In–O"}, {"frequency_cm-1": 404, "symmetry": "Eu", "relative_intensity": null, "raman_active": false, "kinetic_energy": "O 91%"}, {"frequency_cm-1": 421, "symmetry": "Eg", "relative_intensity": null, "raman_active": true, "kinetic_energy": "O 93%", "motion": "stretches In–O"}, {"frequency_cm-1": 449, "symmetry": "Eu", "relative_intensity": null, "raman_active": false, "kinetic_energy": "O 94%", "motion": "stretches In–O"}, {"frequency_cm-1": 458, "symmetry": "Tg", "relative_intensity": null, "raman_active": true, "kinetic_energy": "O 95%", "motion": "stretches In–O"}, {"frequency_cm-1": 479, "symmetry": "Au", "relative_intensity": null, "raman_active": false, "kinetic_energy": "O 94%", "motion": "stretches In–O"}, {"frequency_cm-1": 481, "symmetry": "Tu", "relative_intensity": 4, "raman_active": false, "kinetic_energy": "O 98%", "motion": "stretches In–O"}, {"frequency_cm-1": 484, "symmetry": "Tg", "relative_intensity": null, "raman_active": true, "kinetic_energy": "O 92%", "motion": "stretches In–O"}, {"frequency_cm-1": 509, "symmetry": "Ag", "relative_intensity": null, "raman_active": true, "kinetic_energy": "O 98%", "motion": "stretches In–O"}, {"frequency_cm-1": 523, "symmetry": "Tg", "relative_intensity": null, "raman_active": true, "kinetic_energy": "O 98%", "motion": "stretches In–O"}, {"frequency_cm-1": 528, "symmetry": "Tu", "relative_intensity": 18, "raman_active": false, "kinetic_energy": "O 95%", "motion": "stretches In–O"}, {"frequency_cm-1": 538, "symmetry": "Tg", "relative_intensity": null, "raman_active": true, "kinetic_energy": "O 97%", "motion": "stretches In–O"}, {"frequency_cm-1": 568, "symmetry": "Au", "relative_intensity": null, "raman_active": false, "kinetic_energy": "O 97%", "motion": "stretches In–O"}, {"frequency_cm-1": 574, "symmetry": "Tu", "relative_intensity": 3, "raman_active": false, "kinetic_energy": "O 97%", "motion": "stretches In–O"}, {"frequency_cm-1": 599, "symmetry": "Eg", "relative_intensity": null, "raman_active": true, "kinetic_energy": "O 100%", "motion": "stretches In–O"}, {"frequency_cm-1": 607, "symmetry": "Tu", "relative_intensity": 8, "raman_active": false, "kinetic_energy": "O 97%", "motion": "stretches In–O"}, {"frequency_cm-1": 619, "symmetry": "Ag", "relative_intensity": null, "raman_active": true, "kinetic_energy": "O 99%", "motion": "stretches In–O and Ga–O"}, {"frequency_cm-1": 625, "symmetry": "Eu", "relative_intensity": null, "raman_active": false, "kinetic_energy": "O 97%", "motion": "stretches In–O"}, {"frequency_cm-1": 643, "symmetry": "Tg", "relative_intensity": null, "raman_active": true, "kinetic_energy": "O 97%", "motion": "stretches In–O"}]}, "structure": {"cell": {"a": 9.935}, "sites": [["In", "24d", 0.2864, 0, 0.25], ["Ga", "8a", 0, 0, 0], ["O", "48e", 0.0868, 0.1331, 0.6291]], "relaxed_in": "r²SCAN", "starting_structure": "an ordered model of a disordered alloy, made by putting other elements into a structure from the Materials Project or the Crystallography Open Database and relaxing it with the learned potential PET-OMat"}, "ground_state": {"method": "r²SCAN", "program": "dft", "energy_above_hull_meV_per_atom": 39, "magnetic_order": "none"}, "notes_on_the_results": {"notes": ["The second strongest line, at 384 cm⁻¹, is 94% as strong as the strongest, so a small error could make them change places.", "The Born charges, as means over directions and each element's atoms, are 3.22 for In, 3.36 for Ga and −2.17 for O. A flat surface's strongest phonon polariton, at which the permittivity is −1, lies at 557 cm⁻¹.", "The remaining notes are on the crystal's structure and ground state.", "Another structure of this formula, one from Alexandria in space group R-3, lies 19 meV per atom below the crystal."]}, "run_times": {"this_property": ["r²SCAN DFPT Γ-point phonons, permittivity and Born charges with their ground state (40 atoms, 32 k-points, 32-point k-mesh for the density and further k-points of its own for the field's response): 2.5 min on 16 vCPUs (AMD EPYC)."]}}